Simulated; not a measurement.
{"formula": "CsAuSiSe3", "space_group": "C2/m", "property": "relaxed structure and formation energy", "method": {"name": "r²SCAN+rVV10", "program": "dft"}, "notes": ["A learned potential took the relaxation's first steps, and DFT finished it. No distortion of lower symmetry was looked for, except any that an order of spins or orbitals brings, so the crystal may be unstable against one.", "The values with spin–orbit coupling rest on a further run, with no atom moved. All the others leave it out.", "The hull is built from a list of measured and predicted phases of these elements, in the same method. Most of those were relaxed by a learned potential and then loosely by DFT, which in a few left the potential's cell as it was.", "In our tests the cohesive energies of 22 transition metals missed by 0.4 eV per atom on average, and a compound carries its elements' errors in proportion.", "A label such as Se1 counts that element's sites, in the structure's order.", "The formation energy is relative to bcc Cs, fcc Au, diamond Si and trigonal Se.", "Our list of phases has no other structure of this formula, so none was compared.", "The gap in r²SCAN+rVV10 is typically 20 to 30% too narrow, by our tests."], "structure": {"cell": {"a": 13.386, "b": 7.52, "c": 7.963, "beta": 110.69}, "sites": [["Cs", "4i", 0.149, 0, 0.7533], ["Au", "4g", 0, 0.2506, 0], ["Si", "4i", 0.4318, 0, 0.616], ["Se", "4i", 0.3846, 0, 0.3054], ["Se", "8j", 0.1261, 0.2427, 0.3049]], "relaxed_in": "r²SCAN+rVV10", "before_relaxation": {"source": "a guess, made by putting other elements into another crystal's structure, and relaxing or resizing it with learned potentials", "space_group": "C2/m", "cell": {"a": 13.621, "b": 7.643, "c": 8.076, "beta": 109.67}, "sites": [["Cs", "4i", 0.1502, 0, 0.7476], ["Au", "4g", 0, 0.2561, 0], ["Si", "4i", 0.4356, 0, 0.6196], ["Se", "4i", 0.3852, 0, 0.3147], ["Se", "8j", 0.1204, 0.2466, 0.2995]]}}, "values": {"formation_energy_eV_per_atom": -0.759, "energy_above_hull_meV_per_atom": 8, "cohesive_energy_eV_per_atom": 3.68, "band_gap_eV": 1.81, "gap_is_direct": false, "least_direct_gap_eV": 1.95, "density_g_per_cm3": 5.27, "volume_Å3_per_atom": 31.25, "magnetic_order": "none", "formation_energy_with_spin_orbit_eV_per_atom": -0.75, "band_gap_with_spin_orbit_eV": 1.76, "least_direct_gap_with_spin_orbit_eV": 1.93, "dimensions_of_bonding": 3, "is_polar": false, "nearest_neighbours_Å": {"Si–Se": 2.26, "Au–Se": 2.42, "Cs–Se": 3.74}, "neighbours": {"Cs": "9 Se at 3.74 to 4.41 Å, 2 Au at 3.76 Å and 1 Si at 4.30 Å [2 more Se at 4.86 Å]", "Au": "2 Se at 2.42 Å (177° apart)", "Si": "4 Se (2 at 2.26, 1 at 2.31 and 1 at 2.33 Å) [SiSe₄ tetrahedron, angles 99 to 118°]", "Se1": "2 Si at 2.31 and 2.33 Å (81° apart) and 3 Cs (2 at 3.80 and 1 at 4.41 Å)", "Se2": "1 Si at 2.26 Å, 1 Au at 2.42 Å (Si–Se–Au 94°) and 3 Cs (1 at 3.74, 1 at 3.92 and 1 at 3.99 Å)"}, "shortest_distances_of_other_pairs_Å": {"Si–Si": 3.02, "Au–Si": 3.42, "Au–Au": 3.75}, "lowest_mixture_of_other_formulas": [{"formula": "Cs2Si2Se5", "space_group": "C2/c", "share_of_atoms": 0.75, "formation_energy_eV_per_atom": -1.002, "structure_is_from": "the Materials Project"}, {"formula": "AuSe", "space_group": "C2/m", "share_of_atoms": 0.167, "formation_energy_eV_per_atom": -0.088, "structure_is_from": "the Materials Project"}, {"formula": "Au", "share_of_atoms": 0.083}], "energy_above_that_mixture_meV_per_atom": 8}, "notes_on_the_results": {"notes": ["Through its 4 Se, Si shares an edge with 1 Si. That count leaves out Cs and Au.", "The relaxed crystal is itself among the listed phases, one built by analogy with a form of CsAuGeSe₃.", "No moments survive from a start with parallel spins.", "The band gap is indirect, from Γ to the zone-boundary point k = (0, 0, 0.5). The least direct gap lies at Γ. Here k is in the reciprocal axes of the conventional cell."], "on_the_method": {"known_error": "On compounds with a large volume per atom in our tests, it missed measured formation enthalpies by 0.06 eV per atom and volumes by 1.7% on average. Its competing phases and elements may have used any of our builds. Put on one zero, their energies agreed within 0.13 meV per atom in nine of ten, but about one magnetic run in fifty ended in another state."}}, "run_times": {"relaxation_and_ground_state": ["The learned potential PET-MAD, first guess at the structure, which DFT may not use (12 atoms): 12 s on 4 vCPUs (AMD EPYC).", "r²SCAN+rVV10 single point, 2 runs (12 atoms, 3×3×3 k-mesh): 13 s and 21 s (spin-polarised) on 4 vCPUs (Intel Xeon).", "r²SCAN+rVV10 single point (12 atoms, 100 k-points): 15 s on 16 vCPUs (Intel Xeon).", "r²SCAN+rVV10 relaxation (12 atoms, 3×3×3 k-mesh, 7 steps): 11 s on 16 vCPUs (Intel Xeon).", "r²SCAN+rVV10 single point with band energies (12 atoms, 3×3×3 k-mesh, bands at 61 k-points): 14 s on 16 vCPUs (AMD EPYC).", "r²SCAN+rVV10 single point with band energies (12 atoms, 3×3×3 k-mesh, bands at 10 k-points): 14 s on 4 vCPUs (Intel Xeon).", "r²SCAN+rVV10+SOC single point with band energies (12 atoms, 3×3×3 k-mesh, bands at 10 k-points): 16 s on 16 vCPUs (Intel Xeon).", "Together these used 19 vCPU-minutes."]}}